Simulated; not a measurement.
{"formula": "KReO4", "space_group": "I4_1/a", "property": "band gap", "method": {"name": "HSE06, without phonons or spin–orbit coupling, but for the values that name the coupling", "program": "dft"}, "notes": ["The change that spin–orbit coupling makes to the gap is from HSE06 made self-consistent with it."], "structure": {"origin_choice": 2, "cell": {"a": 5.697, "c": 12.506}, "sites": [["K", "4a", 0, 0.25, 0.125], ["Re", "4b", 0, 0.25, 0.625], ["O", "16f", 0.1243, 0.0334, 0.7038]], "relaxed_in": "r²SCAN", "starting_structure": "a measured one from the Crystallography Open Database"}, "values": {"band_gap_eV": 5.67, "gap_type": "direct", "valence_top_at": "Γ", "conduction_bottom_at": "Γ", "least_direct_gap_eV": 5.67, "band_gap_with_spin_orbit_eV": 5.63, "least_direct_gap_with_spin_orbit_eV": 5.63}, "ground_state": {"method": "r²SCAN", "program": "dft", "energy_above_hull_meV_per_atom": 0, "band_gap_eV": 4.59, "band_gap_with_spin_orbit_eV": 4.55, "magnetic_order": "none"}, "notes_on_the_results": {"notes": ["The remaining notes are on the crystal's structure and ground state.", "The crystal's relaxation began in space group I4_1 with 12 atoms in the primitive cell, and ended within 0.03 Å of the higher symmetry of space group I4_1/a.", "An estimate puts this formula's other structure higher. It rests on a stored DFT result in the DFT code's r²SCAN+rVV10, shifted by a fit to the scale of the DFT code's r²SCAN. Only the shift depends on a structure that a learned potential relaxed."], "on_the_method": {"known_error": "In our tests on 35 oxides of early transition metals to which it gave over 4 eV, HSE06's gap was always wider than the measured one, mostly an edge of absorption, by 1.0 eV on average."}}, "run_times": {"this_property": ["HSE06 single point with band energies (12 atoms, 32 k-points, bands at 2 k-points): 14 s on 16 vCPUs (AMD EPYC).", "HSE06 single point (12 atoms, 16 k-points): 7 s on 16 vCPUs (AMD EPYC).", "HSE06+SOC single point (12 atoms, 16 k-points): 36 s on 16 vCPUs (AMD EPYC).", "Together these used 15 vCPU-minutes."]}}